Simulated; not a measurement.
{"defect": "a vacancy of S", "passivant": "F", "place": "1.5 Å into the monolayer MoS₂ from interface 1, monolayer MoS₂ under h-BN", "stack": "h-BN on monolayer MoS₂", "series": ["the passivants of one S vacancy (at S42, a vacancy of S) in a stack of h-BN on monolayer MoS₂, by the passivant"], "model": "The clean cell has 330 atoms and is 11.4 × 19.8 Å in the plane. It repeats 6 Å of monolayer MoS₂ and 10 Å of h-BN, with no vacuum. The periodic stack alternates unstrained monolayer MoS₂ with three layers of h-BN, which are turned to fit its cell and compressed by about 0.3%. No bond crosses the van der Waals gaps. Its atoms and its period were relaxed in r²SCAN+rVV10, from one relative shift of the layers.", "method": "Plane-wave PAW DFT in our DFT code, with waves that fade out about a cutoff of 510 eV and end at 561, the one k-point (¼, ¼, ¼) and 0.01 eV of Gaussian smearing. The meta-GGA r²SCAN and the screened hybrid HSE06 each relaxed all the atoms, at a fixed lattice. In this stack r²SCAN has rVV10 and HSE06 has D3(BJ), and the others have no dispersion. In the model that corrects for periodic images, the sheet has its bulk crystal's permittivities over one layer's spacing, and a further 0.6 Å of vacuum, with smoothed edges, parts it from the insulator on each side. That width was fitted to the far atoms' potentials in 58 charged states of such stacks with glasses, and in five with h-BN. The learned potential PET-MAD, which knows no charge, relaxed 48 starts of the bare defect and 42 with the passivant, and proposed their forms. Rough neutral single points, and then the relaxed states' orbitals, suggested which charges could be stable with the Fermi level between about -0.2 and 2.4 eV on HSE06's scale below. No charge past ±4 was tried, nor past ±2 in a cell that differs from the clean one only by an O atom or an added H. r²SCAN relaxed the likeliest forms, and any that were built by rule, with the charge +2, +1, 0, −1, −2, −3 or −4 when bare and +1, 0, −1, −2, −3 or −4 with the passivant. In each charge that the bare defect or the passivated one held, it also relaxed any new form among the lowest two that another learned potential found from those forms and 32 or more distortions. For the bare and the passivated defect that search had two rounds, whose starts and forms are counted together, repeats included. The second had more and other distortions, and handed up to twice as many forms to r²SCAN. HSE06 relaxed the lowest of them, and further starts. Each charge's lowest state was then solved again with a free spin and a search for lower electronic states. A charge counts only if it stays at the defect, and its periodic images are removed by this study's own solution of Komsa and Pasquarello's model for layered dielectrics. The single points are only of the charges that HSE06 holds. So small a cell can't show a shallow level. A layer's band edges are calculated apart, in the same functional on a k-mesh, and lined up by the potential at its inner atoms. They are the bulk material's, and lack a thin layer's confinement, though a monolayer's are those of the lone sheet. A crystal's have r²SCAN's shift from spin–orbit coupling, which nothing else has, and a glass's lie in the tails of its bands. No energy has vibrations or temperature.", "known_errors": "Against 10 measured activation energies of H₂'s reaction with dangling bonds and of the H's loss, with zero-point terms, HSE06 was 0.35 eV off on average (16% of their size). That missed our marks, but beat predicting no change between like cases. The others' mean misses were: HISS 0.36 eV (17%), r²SCAN 0.39 eV (18%). At the Si and Ge of a channel, its barriers counted from H₂ in the gas were on average 0.33 eV too low (21%), and its energies to free an H atom 0.48 eV too high (18%). Some of the measured barriers count from H₂ dissolved in the oxide, which could move that first error by 0.1 eV (6%) either way. Those are all in Si, SiGe, SiC or SiO₂, and no other material's, passivant's or step's energy was checked. r²SCAN's anharmonic X–H stretches were on average 2.6% from 12 measured ones, some of them on free surfaces. That failed our check, as it did no better between like cases than predicting no change. Against 10 measured levels of dangling bonds at Si and SiC under SiO₂, HSE06 was 0.58 eV off on average (28% of the gap). That failed our check, as it did no better between like cases than predicting no change. On Si its +1/0 levels were on average 0.31 eV too low (28%), and its 0/−1 levels 0.13 eV too high (12%). On SiC those of a C adatom over a second-layer C, which may not be the measured centre, were 2.01 eV too high (62%). Against 46 measured levels of main-group defects in bulk crystals, placed in the middle of such stacks' channels, HSE06 gave a value for 43, and was 0.13 eV off on average (7% of the gap). That missed our marks, but beat predicting no change between like cases. Against 24 measured levels of transition metals placed likewise, HSE06 was 0.18 eV off on average (13% of the gap). That passed our check. Against 9 measured levels in insulators, which are less surely assigned, HSE06 gave a value for 7, and was 0.54 eV off on average (8% of the insulator's calculated gap), mostly too low. That missed our marks, but beat predicting no change between like cases. Against 36 measured valence offsets at insulators, HSE06 was 0.73 eV off on average (36% of their size), mostly too low. That missed our marks, but beat predicting no change between like cases. HSE06's isotropic hyperfine couplings were a median of 22% from 9 measured ones. That missed our marks, but beat predicting no change between like cases. A 4×4 k-mesh moved r²SCAN's formation energies of seven defects by up to 0.03 eV (about 1%) in a stack on Si that is 12 Å wide, and a Si vacancy's by 0.18 eV (about 5%) in one of 11 Å. The search for forms had one round unless the method says two, and it can miss a lower one, above all in a glass. After one round, a harder search put some charge over 0.1 eV lower in r²SCAN in 18 of 70 random defects, by 0.55 eV on average (19% of those formation energies) and up to 1.3. After two, a third round did so in 8 of 50 others, by 0.47 eV on average (23% of those formation energies) and up to 1.0. A state with fewer than two unpaired electrons had our DFT code's light search for lower electronic states, and its standard one lowered none of 180 such states. In 139 defects, VASP's r²SCAN levels on the same structures differed by 0.02 eV on average (0.8% of the first layer's HSE06 gap). In 73 cases drawn at random, a wider search from another seed found a passivated form over 0.1 eV lower in r²SCAN for 21, by up to 3.44 eV (74% of its binding energy). In 69 cases, VASP's r²SCAN binding energy on the same structures differed by 0.03 eV on average (0.5%).", "notes": ["The lone interstitial: In HSE06's charge +1 it brings the new bond S42–F331. In HSE06's charge −1 it brings the new bond B328–F331.", "Bare: In charge −1 the atoms ended in different forms in HSE06 and r²SCAN, so part of their difference is one of structure.", "Bare: In HSE06's charge +1, 0 and −1 the whole sheet has slid along the film, as only so small a cell allows. That is in its energy.", "Bare: HSE06's charge −1 has opposed spins, and is a broken-symmetry state.", "Bare: At a level outside the gap of monolayer MoS₂, one of the two charges would in time give its carrier to those bands. It stays at the defect here, since this thin cell's gap is wider or its own atoms hold it.", "With the passivant: In HSE06's charge +1, 0 and −1 the whole sheet has slid along the film, as only so small a cell allows. That is in its energy."], "conventions": "Edges, levels and orbitals count from each functional's own valence edge of monolayer MoS₂, where that layer comes nearest to the bare defect, though a lone interstitial inside that layer counts from the edge at its own place. A built-in field makes that edge vary with depth, which moves any energy that changes the charge. A binding energy is what it takes to remove the passivant, and a reaction energy is negative where passivation gives energy off. An energy at an edge or at mid-gap has the Fermi level there in monolayer MoS₂, and each defect in its lowest held charge. Atoms keep their numbers in the clean stack, added ones follow those, and z runs across the layers. Each near atom is at its periodic image nearest the defect, so a bond may cross the cell's edge. An IAO charge is an atom's charge in our DFT code's intrinsic atomic orbitals.", "band_edges_eV": {"HSE06": {"monolayer MoS₂": {"valence": 0.0, "conduction": 2.12}, "h-BN": {"valence": -0.41, "conduction": 5.12}}, "HISS": {"monolayer MoS₂": {"valence": 0.0, "conduction": 2.14}, "h-BN": {"valence": -0.67, "conduction": 5.58}}, "TASK": {"monolayer MoS₂": {"valence": 0.0, "conduction": 1.76}, "h-BN": {"valence": -0.23, "conduction": 5.65}}, "r²SCAN": {"monolayer MoS₂": {"valence": 0.0, "conduction": 1.73}, "h-BN": {"valence": -0.11, "conduction": 4.62}}, "G₀W₀ from HSE06, in the bulk crystal, on HSE06's scale, with no like correction to the defect's levels": {"known_error": "G₀W₀'s edges aren't shown to be better than the hybrids'.", "h-BN": {"valence": -1.41, "conduction": 5.32}}}, "binding_energy_eV": {"against a free F atom": {"with both in charge +1": {"HSE06": 5.43, "HISS": 5.43}, "with both in charge 0": {"HSE06": 4.31, "HISS": 4.43, "r²SCAN": 4.51}, "with both in charge −1": {"HSE06": 3.72, "HISS": 3.49, "r²SCAN": 4.05}, "at the valence edge": {"HSE06": 5.43, "HISS": 5.43, "r²SCAN": 5.57}, "at mid-gap": {"HSE06": 4.44, "HISS": 4.47, "r²SCAN": 4.71}, "at the conduction edge": {"HSE06": 3.72, "HISS": 3.56, "r²SCAN": 4.14}}, "against interstitial F, as found at one place 0.2 Å into the monolayer MoS₂": {"at the valence edge, where HSE06 gives that the charge +1": {"HSE06": 3.55, "r²SCAN": 3.71}, "at mid-gap, where HSE06 gives that the charge −1": {"HSE06": 2.98, "r²SCAN": 2.9}, "at the conduction edge, where HSE06 gives that the charge −1": {"HSE06": 1.21, "r²SCAN": 1.46}}}, "reaction_energy_at_mid-gap_eV": {"exchanging atoms with F₂ molecules": {"HSE06": -3.66, "HISS": -3.82, "r²SCAN": -3.85}, "from HF, giving off 1/2 H₂": {"HSE06": -0.75, "HISS": -0.78, "r²SCAN": -1.03}}, "effect on the gap of monolayer MoS₂": {"bare, it has a deep level in the gap; with the passivant, it has a deep level in the gap": ["HSE06", "HISS", "TASK", "r²SCAN"]}, "lowest_held_charges_as_the_Fermi_level_rises_through_that_gap": {"bare": {"HSE06": ["+1", "0", "−1"], "HISS": ["+1", "0", "−1"], "TASK": ["0", "−1"], "r²SCAN": ["0", "−1"]}, "passivated": {"HSE06": ["+1", "0", "−1"], "HISS": ["+1", "0"], "TASK": ["+1", "0"], "r²SCAN": ["+1", "0"]}}, "charge_transition_levels_eV": {"bare": {"+1/0": {"HSE06": 0.06, "HISS": 0.11, "TASK": -0.11}, "0/−1": {"HSE06": 1.49, "HISS": 1.27, "TASK": 1.37, "r²SCAN": 1.36}, "−1/−2": {"HSE06": 2.21, "HISS": 2.16, "TASK": 2.13, "r²SCAN": 2.05}}, "passivated": {"+1/0": {"HSE06": 1.18, "HISS": 1.11, "TASK": 1.09, "r²SCAN": 1.07}, "0/−1": {"HSE06": 2.08, "HISS": 2.21, "TASK": 1.92, "r²SCAN": 1.81}}}, "agreement_of_the_functionals": {"spread_of_the_binding_energy_at_mid-gap": "0.27 eV, or 6% of HSE06's binding energy", "all_give_the_reaction_with_the_elements_one_sign": true}, "bare_at_mid-gap_in_HSE06": [{"charge": "0", "net_spin_moment_mu_B": 0, "atoms": [{"atom": "Mo41", "bonds_angstrom": {"S43": 2.351, "S73": 2.37, "S25": 2.372, "S72": 2.374, "S24": 2.376}, "iao_charge": 0.37, "iao_charge_in_the_clean_stack": 0.41}, {"atom": "Mo1", "bonds_angstrom": {"S43": 2.351, "S78": 2.371, "S3": 2.373, "S77": 2.374, "S2": 2.378}, "iao_charge": 0.37, "iao_charge_in_the_clean_stack": 0.41}, {"atom": "Mo60", "bonds_angstrom": {"S43": 2.349, "S5": 2.373, "S46": 2.373, "S45": 2.376, "S4": 2.377}, "iao_charge": 0.37, "iao_charge_in_the_clean_stack": 0.41}], "distances_across_the_defect_angstrom": {"Mo1–Mo60": 3.07, "Mo41–Mo60": 3.08, "Mo41–Mo1": 3.08}, "largest_move_of_a_host_atom_angstrom": {"within 5 Å": 1.03, "beyond": 0.96}, "localised_orbitals": [{"eV": -0.21, "spin": "both", "filling": 1.0, "share_on_the_near_atoms": 0.41, "largest_shares": {"Mo60": 0.1, "Mo41": 0.09, "Mo1": 0.09, "S43": 0.05}}, {"eV": 1.76, "spin": "both", "filling": 0.0, "share_on_the_near_atoms": 0.7, "largest_shares": {"Mo41": 0.22, "Mo1": 0.2, "Mo60": 0.15}}, {"eV": 1.8, "spin": "both", "filling": 0.0, "share_on_the_near_atoms": 0.71, "largest_shares": {"Mo60": 0.24, "Mo1": 0.18, "Mo41": 0.15}}], "included_correction_for_periodic_images_eV": 0.0}], "passivated_in_HSE06": [{"charge": "+1", "net_spin_moment_mu_B": 0, "atoms": [{"atom": "F331", "bonds_angstrom": {"Mo60": 2.2, "Mo1": 2.201, "Mo41": 2.201}, "bond_angles_degrees": [91.6, 91.8, 91.8], "iao_charge": -0.49}], "new_bonds_angstrom": {"Mo1–F331": 2.2, "Mo41–F331": 2.2, "Mo60–F331": 2.2}, "largest_move_of_a_host_atom_angstrom": {"within 5 Å": 1.31, "beyond": 1.29}, "included_correction_for_periodic_images_eV": 0.13, "near_atoms_angstrom": {"F331": [-0.13, -0.3, -0.11], "Mo60": [0.31, 1.47, -1.34], "Mo1": [1.19, -1.57, -1.34], "Mo41": [-1.88, -0.81, -1.34], "S4": [2.05, 1.96, 0.2], "S43": [-0.12, -0.3, -2.87], "S45": [-0.99, 2.71, 0.2], "S2": [2.92, -1.06, 0.21], "S24": [-3.18, 0.44, 0.2], "S77": [0.76, -3.31, 0.21], "B79": [-0.06, -0.27, 3.44], "S72": [-2.3, -2.56, 0.21], "N83": [1.31, 0.2, 3.44], "N241": [-1.15, 0.67, 3.44], "Mo10": [3.37, 0.7, -1.33], "Mo44": [-2.74, 2.21, -1.34], "N238": [-0.33, -1.69, 3.44]}}, {"charge": "0", "net_spin_moment_mu_B": 1, "atoms": [{"atom": "F331", "bonds_angstrom": {"Mo1": 2.134, "Mo60": 2.134}, "bond_angles_degrees": [94.2], "iao_charge": -0.52}, {"atom": "Mo41", "bonds_angstrom": {"S73": 2.355, "S25": 2.356, "S43": 2.357, "S24": 2.385, "S72": 2.386}, "iao_charge": 0.47, "iao_charge_in_the_clean_stack": 0.41}], "new_bonds_angstrom": {"Mo1–F331": 2.13, "Mo60–F331": 2.13}, "largest_move_of_a_host_atom_angstrom": {"within 5 Å": 1.13, "beyond": 1.11}, "hirshfeld_spins": {"Mo41": 0.79}, "hyperfine_couplings_MHz": [{"atom": "F331", "isotope": "F-19", "isotropic": 370.4, "principal_values": [281.8, 283.3, 546.1]}, {"atom": "Mo41", "isotope": "Mo-95", "isotropic": 56.4, "principal_values": [14.1, 56.3, 98.7]}, {"atom": "Mo44", "isotope": "Mo-95", "isotropic": -5.3, "principal_values": [-9.0, -4.9, -1.9]}, {"atom": "Mo76", "isotope": "Mo-95", "isotropic": -5.2, "principal_values": [-8.9, -4.8, -1.9]}], "localised_orbitals": [{"eV": 0.58, "spin": "up", "filling": 1.0, "share_on_the_near_atoms": 0.73, "largest_shares": {"Mo41": 0.41, "F331": 0.07}}], "included_correction_for_periodic_images_eV": 0.0}, {"charge": "−1", "net_spin_moment_mu_B": 0, "atoms": [{"atom": "F331", "bonds_angstrom": {"Mo1": 2.129, "Mo60": 2.13}, "bond_angles_degrees": [92.3], "iao_charge": -0.53}], "new_bonds_angstrom": {"Mo1–F331": 2.13, "Mo60–F331": 2.13}, "largest_move_of_a_host_atom_angstrom": {"within 5 Å": 0.92, "beyond": 0.89}, "localised_orbitals": [{"eV": 1.73, "spin": "both", "filling": 1.0, "share_on_the_near_atoms": 0.73, "largest_shares": {"Mo41": 0.43}}], "included_correction_for_periodic_images_eV": 0.1}], "charges_tried_and_not_held_with_the_passivant": {"r²SCAN": {"−2": "an electron lay in the stack's own empty states, wholly or in part", "−3": "an electron lay in the stack's own empty states, wholly or in part", "−4": "an electron lay in the stack's own empty states, wholly or in part"}}, "run_times": ["r²SCAN relaxation in our DFT code (330 atoms): 127 s on 16 vCPUs (AMD EPYC).", "search of the defect's forms with the learned potential PET-MAD, 6 runs (329 to 331 atoms): 158 to 529 s each on 16 vCPUs (AMD EPYC, Intel Xeon).", "r²SCAN single point with a search for lower states in our DFT code (330 atoms): 428 s on 16 vCPUs (AMD EPYC).", "r²SCAN rough single points on the proposed forms in our DFT code, 10 runs (329 to 331 atoms): 50 to 361 s each on 16 vCPUs (AMD EPYC, AMD EPYC 9755, Intel Xeon Platinum 8259CL).", "r²SCAN relaxation in our DFT code, 109 runs (329 to 331 atoms): 13 to 51 s each on one H100.", "relaxations with a learned potential, and not DFT, 18 runs (329 to 331 atoms): 7 to 21 s each on one shared H100.", "r²SCAN single point with a search for lower states in our DFT code, 9 runs (329 to 331 atoms): 18 to 52 s each on one H100.", "HSE06 relaxation in our DFT code (330 atoms): 251 s on 32 vCPUs (AMD EPYC).", "HSE06 single point with a search for lower states in our DFT code (330 atoms): 51 s on one H200.", "HSE06 relaxation in our DFT code, 15 runs (329 to 331 atoms): 19 to 79 s each on one H100.", "HSE06 single point with a search for lower states in our DFT code, 10 runs (329 to 331 atoms): 59 to 150 s each on one H100.", "HISS single point with a search for lower states in our DFT code, 8 runs (329 to 330 atoms): 84 to 473 s each on one H100.", "TASK single point with a search for lower states in our DFT code, 7 runs (329 to 330 atoms): 25 to 57 s each on one H100.", "TASK single point with a search for lower states in our DFT code (330 atoms): 437 s on 16 vCPUs (AMD EPYC)."]}